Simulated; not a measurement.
{"material": "amorphous SiO₂/largely crystalline HfO₂ with an oxide layer of 75% Pa and 25% Nb", "family": "dipole layers between amorphous silica and largely crystalline hafnia", "design": {"dopant": "Nb", "codopant": "Pa", "share": 75}, "added_cations_1e14_per_cm2": {"Nb": 1.81, "Pa": 5.44}, "method": "Learned potentials made this structure. NEP89 quenched the two films, and PET-MAD relaxed them, and then, with every mass set to 25 u, melted the middle of the stack at 5000 K, held it at 3200 K for 4.5 ps, cooled it to 1400 K in 9 ps and then to 100 K, and relaxed it. r²SCAN at 500 eV (PAW, Γ point, dipole correction) then relaxed it for up to 12 steps, towards 0.12 eV/Å. Atoms tagged 0 stayed where the potentials put them, and those tagged 2 moved as one body. The undoped stacks' and crystalline oxides' values were calculated beforehand in the DFT code, with the same PAW files. A threshold shift is the vacuum step of a blank, which is the same stack with a layer of HfO₂, less this stack's.", "check_against_measurements": "This method missed its check: for six elements, differences between mean shifts were 0.32 V off, where 0.25 was allowed and predicting no change gives 0.44. That supports a large change's direction, and not its size. The other quantities are unchecked. No measured shift was compared for Nb. No measured shift was compared for Pa.", "limits": "There is no silicon channel, gate metal or fixed charge, and the layer was put at the interface by hand. The potentials have no explicit long-range electrostatics. PET-MAD's energies favour large dipoles more than r²SCAN's do, so it probably exaggerates differences between layers. The slab's free faces can set its gap. The melt's height is fixed by an assumed volume for each oxide, which the added thickness mostly repeats.", "note": "This is one small glass. Its step scatters from glass to glass by 0.6 to 1.2 V, depending on the layer, so only the mean of many is a prediction. A state's shares are as the DFT code divides it among the atoms, and another division would give other shares.", "zero_of_the_shifts": "The blank only adds HfO₂ to HfO₂, which should shift nothing, yet its vacuum step lies 0.26 ± 0.05 V from that of the stack with no layer, for an unknown cause. So the zero of these shifts is unsure by about that much, and those from the blank were mostly more negative than the measured ones. This layer's mean shift is negative from the blank and positive from the stack with no layer, so the calculation doesn't show which way it moves a threshold.", "threshold_shift_of_all_cells_V": {"mean": -0.155, "standard_error": 0.06, "cells": 128, "mean_from_the_stack_with_no_layer": 0.11}, "r2SCAN": {"vacuum_step_hafnia_less_silica_eV": -1.129, "slab_gap_eV": 2.992, "highest_filled_state_shares": {"Si": 0.0, "O": 0.9, "Hf": 0.02, "Pa": 0.07, "Nb": 0.01}, "lowest_empty_state_shares": {"Si": 0.0, "O": 0.13, "Hf": 0.0, "Pa": 0.82, "Nb": 0.04}, "threshold_shift_V": -0.243, "largest_force_left_eV_per_angstrom": 0.107, "dopants": {"Nb": {"effective_coordination_number": 4.56, "oxygen_bond_angstrom": 1.926, "share_of_its_oxygens_on_Si": 0.25, "share_of_its_oxygens_on_Hf": 0.38}, "Pa": {"effective_coordination_number": 5.68, "oxygen_bond_angstrom": 2.202, "share_of_its_oxygens_on_Si": 0.25, "share_of_its_oxygens_on_Hf": 0.46}}, "Si_O_Si_bridges": 43, "oxygens_on_one_Si": 10, "O_O_bonds": 0}, "structure_from_the_learned_potentials": {"cell_angstrom": [10.5, 10.5, 29.0], "elements": "Si Si Si O Si O Si O O O O Si Si Si Si O O Si O Si Si O O Si O Si O O Si O O Si O Si O Si Si O Si Si Si O O O O O O O O Si O O O O Si O O O O O O O O O O O O O O O O O O Hf Hf O O O O O O O O O Hf O O O O O O O O Hf O O O Hf O Hf O O Hf O Hf Hf Hf O O O Hf O O Hf Hf O O Hf O O Hf Hf O O O Hf Hf O O Hf Hf O Hf O O O O Hf Hf O O Hf O O Pa O Pa O O O O O O Pa O Nb O O Pa O O O Pa O Nb O O O O Pa O O", "tags": "1011110001110111010111011010011010000100011100000101010010010000010101112111121121112221222121112212112211222222221122221121211112112121121212211111111111111111111111111111", "positions_angstrom": [[3.919, 5.569, 10.72], [4.583, 10.281, 5.931], [5.819, 7.651, 10.946], [0.986, 0.413, 11.498], [9.589, 3.454, 15.664], [8.313, 3.846, 9.869], [7.96, 3.932, 8.317], [3.571, 0.845, 5.173], [2.392, 4.998, 7.435], [9.72, 8.517, 20.376], [5.946, 7.093, 9.43], [8.73, 7.027, 11.815], [2.43, 1.911, 5.69], [1.788, 10.055, 10.365], [5.105, 2.913, 10.269], [2.797, 0.562, 9.516], [4.439, 0.126, 7.534], [3.251, 3.414, 12.524], [9.932, 1.533, 7.189], [8.286, 4.157, 12.868], [8.085, 2.395, 10.594], [4.724, 6.641, 11.655], [4.771, 2.489, 8.712], [3.967, 9.362, 12.224], [6.484, 2.174, 10.648], [3.667, 1.329, 8.336], [3.186, 6.304, 9.502], [2.744, 3.464, 5.262], [8.448, 7.494, 6.488], [7.169, 6.671, 17.938], [2.714, 8.999, 11.217], [3.612, 7.319, 6.218], [2.932, 4.801, 11.726], [7.721, 10.218, 5.75], [0.664, 5.128, 5.569], [2.115, 6.365, 8.267], [6.062, 6.389, 7.957], [8.611, 2.725, 12.081], [2.249, 4.91, 5.81], [8.604, 1.15, 8.043], [9.87, 1.815, 5.586], [5.073, 4.532, 10.206], [0.722, 9.171, 9.429], [9.338, 7.556, 10.416], [9.361, 3.34, 5.248], [0.924, 1.578, 5.121], [7.606, 2.42, 7.858], [9.434, 7.773, 7.766], [8.337, 8.736, 5.448], [10.293, 7.834, 9.149], [4.711, 6.505, 7.096], [1.281, 9.219, 13.875], [7.852, 10.403, 7.362], [0.574, 2.804, 15.673], [9.651, 4.77, 5.992], [9.295, 4.494, 7.564], [0.711, 6.512, 8.996], [6.132, 10.405, 5.404], [3.072, 6.178, 5.162], [8.914, 5.449, 12.083], [4.128, 8.732, 5.632], [7.008, 7.414, 7.182], [8.808, 6.131, 5.658], [6.715, 4.896, 7.946], [2.352, 7.602, 7.228], [9.394, 7.856, 13.036], [8.712, 0.802, 5.006], [4.41, 8.567, 13.581], [2.51, 1.845, 7.317], [8.788, 1.189, 9.692], [7.16, 7.422, 11.8], [8.72, 2.11, 16.13], [8.634, 1.566, 23.92], [3.17, 6.767, 19.858], [8.419, 10.433, 19.86], [2.959, 9.011, 16.137], [7.342, 6.309, 14.998], [8.603, 3.316, 21.966], [5.801, 9.066, 16.496], [4.937, 1.633, 16.523], [0.949, 8.552, 23.994], [6.598, 0.46, 14.751], [7.213, 5.15, 20.058], [1.986, 1.481, 20.139], [4.758, 5.054, 22.45], [8.637, 8.558, 23.93], [8.601, 10.305, 21.974], [4.527, 3.376, 18.459], [5.878, 3.307, 22.154], [3.388, 1.558, 23.932], [8.606, 6.816, 21.965], [4.528, 1.593, 20.292], [0.633, 6.81, 22.165], [3.034, 3.125, 19.882], [3.556, 0.269, 12.974], [1.985, 4.913, 19.684], [3.389, 8.549, 23.92], [7.347, 6.807, 23.546], [4.542, 6.758, 18.326], [10.014, 5.062, 22.452], [4.516, 5.121, 20.307], [4.677, 6.974, 15.683], [7.342, 3.312, 23.546], [3.354, 6.787, 21.972], [8.368, 6.802, 19.843], [3.155, 10.332, 19.896], [10.014, 8.557, 22.463], [3.348, 10.311, 21.976], [3.349, 3.298, 21.966], [3.387, 5.045, 23.926], [10.014, 1.559, 22.458], [0.947, 1.56, 23.989], [0.944, 5.06, 23.984], [7.345, 10.309, 23.554], [5.661, 8.483, 18.424], [0.336, 10.455, 16.007], [0.626, 3.309, 22.168], [2.098, 10.305, 23.564], [6.198, 8.555, 23.978], [0.627, 10.307, 22.18], [8.528, 3.268, 19.808], [5.803, 5.006, 18.584], [6.193, 5.058, 23.976], [4.717, 10.306, 18.526], [8.634, 5.066, 23.917], [0.51, 5.113, 18.292], [5.783, 1.663, 18.529], [1.87, 10.11, 18.291], [7.084, 3.361, 18.304], [2.097, 6.801, 23.557], [8.591, 6.764, 16.41], [2.327, 2.536, 17.852], [4.757, 1.559, 22.456], [4.106, 3.578, 13.906], [6.195, 1.564, 23.979], [7.188, 1.522, 20.029], [7.261, 8.648, 19.653], [4.765, 8.553, 22.454], [0.595, 8.605, 18.858], [5.873, 10.308, 22.17], [9.764, 10.142, 18.385], [2.098, 3.305, 23.555], [5.879, 6.804, 22.156], [10.171, 3.229, 18.469], [1.343, 0.881, 13.571], [2.002, 4.937, 16.76], [3.513, 3.207, 16.139], [9.288, 0.074, 14.134], [2.679, 1.238, 15.264], [1.817, 2.789, 12.92], [4.507, 8.45, 20.269], [8.519, 8.858, 15.925], [5.181, 4.555, 16.277], [5.403, 5.739, 14.314], [2.942, 5.901, 14.274], [10.04, 8.866, 14.479], [1.985, 8.532, 20.282], [9.76, 6.905, 18.289], [4.493, 10.121, 15.286], [1.788, 7.054, 18.194], [9.489, 4.848, 16.584], [0.048, 7.334, 15.656], [0.591, 1.283, 17.505], [5.255, 9.154, 11.177], [7.984, 0.295, 15.872], [9.104, 3.954, 14.226], [4.025, 2.502, 11.399], [9.753, 5.126, 20.188], [7.345, 0.406, 17.69], [2.467, 6.959, 15.859], [9.65, 1.544, 20.36], [6.703, 4.432, 13.106]]}, "structure_after_r2SCAN": {"cell_angstrom": [10.5, 10.5, 29.0], "elements": "Si Si Si O Si O Si O O O O Si Si Si Si O O Si O Si Si O O Si O Si O O Si O O Si O Si O Si Si O Si Si Si O O O O O O O O Si O O O O Si O O O O O O O O O O O O O O O O O O Hf Hf O O O O O O O O O Hf O O O O O O O O Hf O O O Hf O Hf O O Hf O Hf Hf Hf O O O Hf O O Hf Hf O O Hf O O Hf Hf O O O Hf Hf O O Hf Hf O Hf O O O O Hf Hf O O Hf O O Pa O Pa O O O O O O Pa O Nb O O Pa O O O Pa O Nb O O O O Pa O O", "tags": "1011110001110111010111011010011010000100011100000101010010010000010101112111121121112221222121112212112211222222221122221121211112112121121212211111111111111111111111111111", "positions_angstrom": [[3.927, 5.522, 10.684], [4.583, 10.281, 5.931], [5.842, 7.592, 10.951], [1.046, 0.383, 11.532], [9.69, 3.313, 15.515], [8.3, 3.809, 9.866], [7.96, 3.932, 8.317], [3.571, 0.845, 5.173], [2.392, 4.998, 7.435], [9.762, 8.348, 20.13], [5.971, 7.062, 9.436], [8.75, 6.947, 11.765], [2.43, 1.911, 5.69], [1.797, 10.044, 10.355], [5.129, 2.875, 10.257], [2.792, 0.551, 9.501], [4.439, 0.126, 7.534], [3.263, 3.345, 12.441], [9.932, 1.533, 7.189], [8.383, 4.077, 12.766], [8.095, 2.34, 10.562], [4.733, 6.579, 11.642], [4.771, 2.489, 8.712], [3.977, 9.314, 12.161], [6.496, 2.12, 10.639], [3.667, 1.329, 8.336], [3.211, 6.291, 9.482], [2.744, 3.464, 5.262], [8.448, 7.494, 6.488], [7.241, 6.528, 17.687], [2.744, 8.956, 11.144], [3.612, 7.319, 6.218], [2.916, 4.721, 11.636], [7.721, 10.218, 5.75], [0.664, 5.128, 5.569], [2.115, 6.365, 8.267], [6.062, 6.389, 7.957], [8.69, 2.633, 12.021], [2.249, 4.91, 5.81], [8.604, 1.15, 8.043], [9.87, 1.815, 5.586], [5.113, 4.497, 10.225], [0.707, 9.174, 9.436], [9.288, 7.542, 10.372], [9.361, 3.34, 5.248], [0.924, 1.578, 5.121], [7.606, 2.42, 7.858], [9.434, 7.773, 7.766], [8.337, 8.736, 5.448], [10.289, 7.836, 9.143], [4.711, 6.505, 7.096], [1.405, 9.162, 13.79], [7.852, 10.403, 7.362], [0.656, 2.621, 15.52], [9.651, 4.77, 5.992], [9.295, 4.494, 7.564], [0.719, 6.518, 9.008], [6.132, 10.405, 5.404], [3.072, 6.178, 5.162], [8.989, 5.371, 11.971], [4.128, 8.732, 5.632], [7.008, 7.414, 7.182], [8.808, 6.131, 5.658], [6.715, 4.896, 7.946], [2.352, 7.602, 7.228], [9.483, 7.731, 12.975], [8.712, 0.802, 5.006], [4.419, 8.488, 13.506], [2.51, 1.845, 7.317], [8.802, 1.142, 9.674], [7.165, 7.313, 11.834], [8.766, 2.001, 15.932], [8.681, 1.392, 23.663], [3.236, 6.592, 19.618], [8.447, 10.276, 19.6], [3.18, 8.874, 16.058], [7.471, 6.193, 14.798], [8.651, 3.143, 21.708], [6.007, 9.052, 16.256], [5.058, 1.517, 16.309], [0.996, 8.378, 23.736], [6.758, 0.38, 14.528], [7.277, 4.988, 19.796], [2.004, 1.306, 19.804], [4.806, 4.88, 22.193], [8.685, 8.384, 23.672], [8.648, 10.131, 21.716], [4.581, 3.22, 18.195], [5.925, 3.133, 21.896], [3.435, 1.384, 23.675], [8.654, 6.642, 21.707], [4.556, 1.424, 20.036], [0.681, 6.636, 21.907], [3.097, 2.967, 19.629], [3.612, 0.215, 12.932], [2.05, 4.753, 19.466], [3.437, 8.375, 23.663], [7.395, 6.633, 23.289], [4.599, 6.595, 18.092], [10.061, 4.888, 22.194], [4.578, 4.939, 20.048], [4.827, 6.888, 15.553], [7.39, 3.138, 23.289], [3.402, 6.614, 21.715], [8.418, 6.649, 19.608], [3.236, 10.136, 19.642], [10.061, 8.383, 22.206], [3.396, 10.137, 21.718], [3.396, 3.124, 21.709], [3.435, 4.871, 23.669], [10.062, 1.386, 22.201], [0.994, 1.386, 23.731], [0.992, 4.886, 23.727], [7.393, 10.135, 23.297], [5.73, 8.312, 18.125], [0.424, 10.421, 15.871], [0.673, 3.136, 21.91], [2.146, 10.131, 23.306], [6.246, 8.381, 23.72], [0.674, 10.133, 21.923], [8.565, 3.116, 19.566], [5.866, 4.849, 18.312], [6.24, 4.884, 23.718], [4.791, 10.143, 18.275], [8.682, 4.892, 23.66], [0.578, 4.972, 18.077], [5.854, 1.511, 18.31], [1.938, 9.92, 18.073], [7.142, 3.197, 18.063], [2.145, 6.628, 23.3], [8.702, 6.644, 16.207], [2.367, 2.461, 17.639], [4.804, 1.385, 22.198], [4.21, 3.506, 13.761], [6.242, 1.391, 23.722], [7.227, 1.38, 19.842], [7.301, 8.492, 19.38], [4.813, 8.379, 22.196], [0.657, 8.419, 18.64], [5.92, 10.134, 21.912], [9.845, 9.968, 18.164], [2.145, 3.132, 23.297], [5.927, 6.63, 21.898], [10.206, 3.097, 18.235], [1.316, 0.854, 13.619], [2.153, 4.827, 16.545], [3.585, 3.122, 15.957], [9.476, -0.016, 13.957], [2.835, 1.144, 15.17], [1.859, 2.731, 12.922], [4.565, 8.298, 20.003], [8.653, 8.728, 15.758], [5.274, 4.452, 16.084], [5.512, 5.662, 14.144], [3.174, 5.792, 14.132], [10.188, 8.759, 14.373], [2.039, 8.349, 20.062], [9.836, 6.747, 18.085], [4.618, 10.09, 15.113], [1.863, 6.883, 17.975], [9.607, 4.728, 16.406], [0.24, 7.252, 15.552], [0.689, 1.134, 17.523], [5.294, 9.101, 11.156], [8.083, 0.173, 15.698], [9.26, 3.885, 14.089], [4.014, 2.424, 11.327], [9.817, 4.971, 19.943], [7.47, 0.297, 17.542], [2.638, 6.887, 15.693], [9.721, 1.368, 20.05], [6.799, 4.318, 12.994]]}, "run_times": ["melt and quench of 2 cells with the learned potential PET-MAD, 64 runs (172 atoms): 2,257 to 5,533 s each on 4 vCPUs (AMD EPYC, Intel Xeon).", "r²SCAN relaxation, 128 runs (172 atoms): 308 to 2,374 s each on 16 vCPUs (AMD EPYC, Intel Xeon).", "HSE06 single point, 4 runs (172 atoms): 555 to 691 s each on 16 vCPUs (AMD EPYC)."]}